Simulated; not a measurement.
{"formula": "ErPSe4", "space_group": "P-1", "property": "band gap", "method": {"name": "HSE06, without phonons or spin–orbit coupling", "program": "our DFT code", "known_error": "In our tests on six semiconductors with 4f electrons in the core, HSE06's gap was narrower than the measured one, mostly an edge of absorption, by 0.35 eV on average and by up to 0.6."}, "notes": ["HSE06's band edges were sought on its k-mesh, at points where the ground state's bands lie at or near their edges, and where its own levels pointed to a narrower gap. So a place that symmetry doesn't fix is usually taken from those bands, and is only rough.", "Real 4f levels can lie within the gap, and absorb light below it.", "Coordinates of k are in the reciprocal axes of the conventional cell.", "The remaining notes are on the crystal's structure and ground state.", "Er is calculated as trivalent, with its 4f electrons held in the core, so their moment and levels are left out. Its PAW file is pslibrary's, regenerated with an added f projector that was set by agreement with VASP."], "structure": {"cell": {"a": 6.627, "b": 6.841, "c": 7.102, "alpha": 85.43, "beta": 87.99, "gamma": 82.76}, "sites": [["Er", "2i", 0.2065, 0.2037, 0.0642], ["P", "2i", 0.3063, 0.7639, 0.7992], ["Se", "2i", 0.0826, 0.0305, 0.7366], ["Se", "2i", 0.112, 0.5276, 0.7633], ["Se", "2i", 0.3903, 0.7716, 0.0995], ["Se", "2i", 0.425, 0.258, 0.3836]], "relaxed_in": "r²SCAN+rVV10", "starting_structure": "a calculated one from the Open Quantum Materials Database"}, "values": {"band_gap_eV": 1.95, "gap_type": "indirect", "valence_top_at": "near k = (−0.35, 0.04, 0.14)", "conduction_bottom_at": "near k = (0.07, 0.01, 0.29)", "least_direct_gap_eV": 2.03, "least_direct_gap_at": "near k = (0.08, 0.01, 0.36)"}, "ground_state": {"method": "r²SCAN+rVV10", "program": "our DFT code", "energy_above_hull_meV_per_atom": 0, "band_gap_eV": 1.42, "magnetic_order_without_4f_moments": "none"}, "run_times": {"this_property": ["Our DFT code, HSE06 single point with band energies (12 atoms, 48 k-points, bands at 7 k-points): 4.9 min on 32 vCPUs (Intel Xeon)."]}}